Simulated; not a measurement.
{"material": "MgGa₂ on AlGaN₂(10-10)", "family": "contacts to nitride semiconductors", "design": {"semiconductor": "AlGaN2", "face": "(10-10)", "contact": "MgGa2"}, "name": "MgGa₂ on AlGaN₂(10-10)", "semiconductor": "AlGaN2", "semiconductor_face": "(10-10)", "contact": "MgGa2", "contact_structure": "relaxed from COD 1523559", "contact_space_group": "P6_3/mmc", "spin": "none, so any magnetic order is left out", "terminating_element": null, "segregated_element": null, "method": "Periodic cells of alternating semiconductor and contact, each with two interfaces and its own orientation of the contact, which takes the strain. The learned potential PET-MAD chose each cell's endings and arrangement. Our DFT code then relaxed all but the semiconductor's middle in r²SCAN (PAW, 480 eV). A barrier joins r²SCAN's Fermi level to the bulk's HSE06 band edges through the electrostatic potential in that middle, with spin–orbit coupling in the valence edge. It is the named face's, and the interface energy is the mean of that face's and the opposite one's. The interface energy is against the bulk semiconductor and the strained contact, whose strain energy is the learned potential's, at the chemical potentials given, which are in the middle of any range that is left free, and against the pure element for any added atoms. That with no reservoir has each cell at the potentials that favour it least, of those that the two crystals allow with the difference between the two mixed elements held as given. A relaxation has settled once its forces are under 0.12 eV/Å and the next step promises under 0.03 eV, or once they are under 0.35 eV/Å and two steps have gained under 0.03 eV.", "check_against_measurements": {"summary": "This method failed its comparison with measurements on such contacts. Against published electron barriers of 13 contacts on GaN and AlN, it was 1.16 eV off (root mean square), though studies of n-type and p-type layers differ by more than that among themselves. Within one study, the difference between two contacts was 1.00 eV off, which is worse than the 0.42 eV of predicting none. AlGaN₂, BN, most compounds and interface energies are unchecked. That comparison came before the search was made to favour stoichiometric faces, and a rerun of most of its cases was still worse than predicting none. The calculated gaps of GaN and AlN are 3.15 and 5.61 eV, against a measured 3.43 (Liu et al., MRS Proceedings) and 6.02 (Physical Review B 82, 075208, 2010). So these values are this method's, and aren't known to be a real contact's.", "properties": {}}, "notes": ["this face is nonpolar, but the ordered crystal's two sides differ, so the barrier is one side's, and is rough, as the potential's slope in the semiconductor's middle is followed in a straight line to the face", "every interface is clean and at 0 K; the search lets the outer 3 to 4 Å of each crystal mix, which for a reactive metal can take up most or all of the contact, as that may be only 11 Å thick", "the search is short and can miss the lowest arrangement, and the barriers have no image lowering or band bending", "the k-mesh is shifted to leave out the zone's centre, so states at a band's very edge aren't sampled; a negative barrier means that the Fermi level lies in the band, and its size is rough", "VASP supplied the band edges' small steps from the k-mesh to the true extrema, and the spin–orbit shift", "the two mixed elements' chemical potentials differ as the energies of formation of AlN and GaN do, or as nearly as the contact allows", "in choosing the cells, any more or less N than a stoichiometric face has was priced at whichever end of the semiconductor's range of chemical potentials favours it least", "AlGaN₂ is an ordered crystal, which stands for the alloy with equal parts"], "caution": "Some of these results are doubtful; see the notes after them.", "electron_barrier_eV": 2.42, "hole_barrier_eV": 1.76, "hse06_band_gap_eV": 4.18, "interface_energy_J_per_m2": 1.02, "interface_energy_with_no_reservoir_J_per_m2": 1.09, "values_are": "means over the cells", "cells_without_a_result": 0, "barrier_standard_error_eV": 0.19, "barrier_standard_error_is": "from the 0.27 eV by which such a contact's cells usually scatter", "chemical_potentials_against_the_elements_eV": {"Al": -2.07, "Ga": -0.11, "N": -1.18, "Mg": -0.22}, "cells": [{"contact_face": "(10-11)", "contact_strains_percent": [1.3, -6.1], "area_angstrom2": 64.1, "formula": "Al36Ga73Mg20N76", "electron_barrier_eV": 2.49, "hole_barrier_eV": 1.7, "interface_energy_J_per_m2": 1.01, "rough_electron_barrier_at_the_opposite_face_eV": 2.46, "k_mesh": [4, 4, 1], "largest_force_eV_per_angstrom": 0.113, "relaxation_settled": true, "thickest_mixed_layer_angstrom": 2.5, "contact_atoms": 54, "contact_atoms_over_3.6_angstrom_from_the_semiconductors": 34, "structure_from_the_learned_potential": {"lattice_angstrom": [[6.291, 5.098, 0.0], [-6.291, 5.098, 0.0], [-1.998, -2.972, 41.693]], "species": ["Ga", "Ga", "Ga", "Ga", "Ga", "Ga", "Mg", "Ga", "Mg", "Mg", "Ga", "Mg", "Mg", "N", "Ga", "N", "Ga", "Ga", "N", "N", "Al", "N", "N", "N", "Al", "Al", "N", "Al", "Ga", "Ga", "N", "N", "N", "Ga", "Ga", "N", "Al", "Al", "Al", "N", "N", "Al", "N", "N", "N", "N", "N", "N", "Ga", "Ga", "Ga", "Ga", "Al", "N", "Al", "N", "Al", "N", "Al", "N", "Ga", "N", "Ga", "N", "Ga", "N", "Ga", "N", "Al", "N", "Al", "N", "Al", "N", "Al", "N", "Ga", "N", "Ga", "N", "Ga", "N", "Ga", "N", "Al", "N", "Al", "N", "Al", "N", "Al", "N", "Ga", "N", "Ga", "N", "Ga", "N", "Ga", "N", "Al", "N", "Al", "N", "Al", "N", "Al", "N", "Ga", "N", "Ga", "N", "Ga", "N", "Ga", "N", "Al", "N", "Al", "N", "Al", "N", "Al", "N", "Ga", "N", "Ga", "N", "Ga", "N", "Ga", "N", "Al", "Al", "Al", "Al", "N", "N", "N", "N", "N", "N", "N", "Ga", "Ga", "Ga", "N", "Ga", "Al", "N", "Al", "Al", "N", "N", "N", "Al", "N", "Ga", "N", "Ga", "N", "Ga", "Mg", "N", "Mg", "Ga", "Mg", "Ga", "Ga", "Ga", "Ga", "Ga", "Ga", "Ga", "Ga", "Mg", "Mg", "Mg", "Mg", "Ga", "Ga", "Ga", "Ga", "Ga", "Ga", "Ga", "Ga", "Mg", "Mg", "Mg", "Mg", "Ga", "Ga", "Ga", "Ga", "Ga", "Ga", "Ga", "Ga", "Mg", "Mg", "Mg", "Mg", "Ga", "Ga"], "cartesian_positions_angstrom": [[1.808, 7.873, -17.316], [4.665, 5.452, -17.262], [-5.493, 5.049, -16.674], [0.466, 5.933, -16.226], [-2.288, 2.716, -16.04], [3.273, 3.481, -16.131], [0.547, 2.818, -15.886], [-0.631, 8.11, -15.396], [4.697, 5.484, -14.297], [-1.533, 5.104, -14.198], [1.446, 4.954, -14.076], [-4.772, 4.969, -14.067], [-3.086, 7.646, -13.279], [-3.134, 5.654, -13.219], [2.804, 7.558, -13.233], [3.032, 5.602, -13.174], [0.209, 2.543, -13.104], [0.252, 7.587, -13.114], [-0.039, 0.694, -13.088], [0.008, 5.692, -13.022], [-3.134, 5.118, -11.435], [-3.134, 3.186, -11.436], [3.148, 3.223, -11.37], [-0.002, 8.335, -11.363], [-0.017, 10.239, -11.339], [3.129, 5.085, -11.34], [0.007, 3.226, -11.335], [-0.006, 5.114, -11.265], [-1.589, 2.531, -10.466], [-1.595, 7.642, -10.461], [-4.705, 5.669, -10.448], [4.697, 5.68, -10.432], [-1.594, 5.678, -10.426], [1.618, 2.533, -10.433], [1.587, 7.654, -10.428], [1.577, 5.694, -10.403], [-4.712, 5.112, -8.629], [4.714, 5.103, -8.62], [-1.585, 5.107, -8.619], [-1.579, 3.209, -8.647], [-1.569, 8.305, -8.636], [1.577, 5.105, -8.601], [1.574, 3.208, -8.624], [1.578, 8.314, -8.627], [-0.0, 0.582, -7.722], [-0.005, 5.678, -7.713], [-3.149, 5.682, -7.709], [3.148, 5.68, -7.705], [-0.005, 2.545, -7.726], [-0.001, 7.642, -7.721], [-3.14, 7.644, -7.715], [3.15, 7.642, -7.716], [-0.001, 5.106, -5.898], [-0.002, 3.21, -5.908], [-3.146, 5.108, -5.896], [-3.145, 3.212, -5.904], [3.147, 5.107, -5.893], [3.146, 3.212, -5.902], [0.001, 0.01, -5.902], [0.0, 8.309, -5.907], [-1.573, 2.55, -4.994], [4.718, 5.681, -4.994], [1.573, 7.647, -4.994], [1.573, 5.681, -4.994], [1.573, 2.55, -4.994], [-4.718, 5.681, -4.994], [-1.573, 7.647, -4.994], [-1.573, 5.681, -4.994], [1.573, 5.109, -3.178], [1.573, 3.217, -3.178], [-1.573, 5.109, -3.178], [-1.573, 3.217, -3.178], [4.718, 5.109, -3.178], [-1.573, 8.314, -3.178], [-4.718, 5.109, -3.178], [1.573, 8.314, -3.178], [0.0, 2.55, -2.27], [0.0, 0.584, -2.27], [-3.145, 2.55, -2.27], [3.145, 5.681, -2.27], [3.145, 2.55, -2.27], [-3.145, 5.681, -2.27], [0.0, 7.647, -2.27], [0.0, 5.681, -2.27], [3.145, 5.109, -0.454], [3.145, 3.217, -0.454], [0.0, 5.109, -0.454], [0.0, 3.217, -0.454], [0.0, 0.012, -0.454], [0.0, 8.314, -0.454], [-3.145, 5.109, -0.454], [-3.145, 3.217, -0.454], [1.573, 2.55, 0.454], [-4.718, 5.681, 0.454], [-1.573, 2.55, 0.454], [4.718, 5.681, 0.454], [-1.573, 7.647, 0.454], [-1.573, 5.681, 0.454], [1.573, 7.647, 0.454], [1.573, 5.681, 0.454], [4.718, 5.109, 2.27], [-1.573, 8.314, 2.27], [1.573, 5.109, 2.27], [1.573, 3.217, 2.27], [-4.718, 5.109, 2.27], [1.573, 8.314, 2.27], [-1.573, 5.109, 2.27], [-1.573, 3.217, 2.27], [3.145, 2.55, 3.178], [-3.145, 5.681, 3.178], [0.0, 2.55, 3.178], [0.0, 0.584, 3.178], [0.0, 7.647, 3.178], [0.0, 5.681, 3.178], [-3.145, 2.55, 3.178], [3.145, 5.681, 3.178], [0.0, 0.012, 4.994], [0.0, 8.314, 4.994], [3.145, 5.109, 4.994], [3.145, 3.217, 4.994], [-3.145, 5.109, 4.994], [-3.145, 3.217, 4.994], [0.0, 5.109, 4.994], [0.0, 3.217, 4.994], [-1.571, 7.649, 5.897], [-1.576, 5.685, 5.91], [1.571, 2.552, 5.899], [-4.715, 5.686, 5.899], [1.572, 7.649, 5.897], [1.569, 5.687, 5.894], [-1.572, 2.553, 5.9], [4.721, 5.687, 5.901], [1.566, 5.112, 7.703], [-4.707, 5.112, 7.708], [4.727, 5.117, 7.714], [-1.577, 5.11, 7.727], [-1.575, 3.217, 7.72], [-1.566, 8.317, 7.716], [1.567, 3.216, 7.718], [1.569, 8.317, 7.721], [3.134, 5.7, 8.589], [0.03, 0.584, 8.62], [0.0, 5.693, 8.627], [-3.147, 7.643, 8.608], [0.002, 7.648, 8.618], [3.142, 7.655, 8.615], [-3.155, 5.674, 8.657], [-0.003, 2.558, 8.641], [3.17, 5.089, 10.379], [3.184, 3.238, 10.389], [0.036, 10.208, 10.426], [-0.032, 5.092, 10.436], [-0.065, 3.244, 10.44], [-3.182, 3.214, 10.462], [0.029, 8.307, 10.49], [-3.154, 5.111, 10.493], [4.735, 5.719, 11.16], [-1.599, 7.668, 11.267], [1.58, 5.605, 11.317], [-1.585, 2.548, 11.306], [-1.572, 5.741, 11.317], [1.579, 7.574, 11.364], [1.576, 2.596, 11.381], [-4.724, 5.64, 11.466], [4.973, 5.397, 13.072], [1.619, 5.028, 13.238], [-1.644, 5.697, 13.325], [-4.7, 5.232, 13.365], [-1.735, 2.946, 13.787], [1.727, 7.681, 13.83], [3.619, 3.262, 13.81], [-0.148, 8.849, 14.952], [3.33, 6.164, 15.087], [-0.175, 4.37, 15.21], [-3.658, 6.793, 15.43], [-0.186, 1.419, 15.614], [-3.366, 4.02, 15.758], [0.918, 6.568, 16.554], [3.989, 3.847, 16.702], [-1.796, 5.86, 16.948], [1.203, 3.287, 17.031], [0.502, 9.388, 17.504], [3.595, 6.695, 17.583], [-3.374, 3.961, 18.437], [-0.274, 1.495, 18.375], [-0.848, 7.474, 18.78], [2.247, 4.856, 18.832], [-0.644, 4.273, 18.96], [-3.759, 6.753, 18.916], [3.618, 6.795, 20.347], [0.478, 9.38, 20.351], [0.72, 6.212, 20.414], [3.82, 3.636, 20.436], [-3.061, 4.534, 20.945], [0.034, 1.986, 20.86], [-0.63, 4.339, 21.75], [-3.885, 6.894, 21.764], [1.808, 7.695, 22.282], [4.892, 5.178, 22.281], [2.069, 4.63, 22.512], [-1.147, 7.106, 22.32], [0.093, 2.068, 23.556], [-3.06, 4.567, 23.661], [3.327, 6.56, 24.015], [0.286, 9.046, 23.824]]}, "structure_relaxed_in_r2scan": {"lattice_angstrom": [[6.291, 5.098, 0.0], [-6.291, 5.098, 0.0], [-2.066, -3.08, 41.575]], "species": ["Ga", "Ga", "Ga", "Ga", "Ga", "Ga", "Mg", "Ga", "Mg", "Mg", "Ga", "Mg", "Mg", "N", "Ga", "N", "Ga", "Ga", "N", "N", "Al", "N", "N", "N", "Al", "Al", "N", "Al", "Ga", "Ga", "N", "N", "N", "Ga", "Ga", "N", "Al", "Al", "Al", "N", "N", "Al", "N", "N", "N", "N", "N", "N", "Ga", "Ga", "Ga", "Ga", "Al", "N", "Al", "N", "Al", "N", "Al", "N", "Ga", "N", "Ga", "N", "Ga", "N", "Ga", "N", "Al", "N", "Al", "N", "Al", "N", "Al", "N", "Ga", "N", "Ga", "N", "Ga", "N", "Ga", "N", "Al", "N", "Al", "N", "Al", "N", "Al", "N", "Ga", "N", "Ga", "N", "Ga", "N", "Ga", "N", "Al", "N", "Al", "N", "Al", "N", "Al", "N", "Ga", "N", "Ga", "N", "Ga", "N", "Ga", "N", "Al", "N", "Al", "N", "Al", "N", "Al", "N", "Ga", "N", "Ga", "N", "Ga", "N", "Ga", "N", "Al", "Al", "Al", "Al", "N", "N", "N", "N", "N", "N", "N", "Ga", "Ga", "Ga", "N", "Ga", "Al", "N", "Al", "Al", "N", "N", "N", "Al", "N", "Ga", "N", "Ga", "N", "Ga", "Mg", "N", "Mg", "Ga", "Mg", "Ga", "Ga", "Ga", "Ga", "Ga", "Ga", "Ga", "Ga", "Mg", "Mg", "Mg", "Mg", "Ga", "Ga", "Ga", "Ga", "Ga", "Ga", "Ga", "Ga", "Mg", "Mg", "Mg", "Mg", "Ga", "Ga", "Ga", "Ga", "Ga", "Ga", "Ga", "Ga", "Mg", "Mg", "Mg", "Mg", "Ga", "Ga"], "cartesian_positions_angstrom": [[1.74, 7.872, -17.286], [4.695, 5.368, -17.227], [-5.451, 5.081, -16.68], [0.416, 5.942, -16.234], [-2.296, 2.699, -16.131], [3.29, 3.474, -16.08], [0.553, 2.868, -15.888], [-0.574, 8.182, -15.389], [4.693, 5.509, -14.28], [-1.529, 5.083, -14.195], [1.447, 4.978, -14.074], [-4.778, 4.97, -14.054], [-3.055, 7.633, -13.286], [-3.131, 5.643, -13.212], [2.79, 7.571, -13.232], [3.032, 5.618, -13.164], [0.211, 2.553, -13.114], [0.227, 7.592, -13.126], [-0.045, 0.704, -13.071], [-0.0, 5.695, -13.017], [-3.134, 5.114, -11.429], [-3.132, 3.186, -11.428], [3.145, 3.22, -11.377], [-0.005, 8.333, -11.36], [-0.022, 10.238, -11.334], [3.126, 5.086, -11.34], [0.007, 3.226, -11.333], [-0.007, 5.113, -11.266], [-1.585, 2.53, -10.469], [-1.597, 7.641, -10.464], [-4.707, 5.67, -10.443], [4.694, 5.68, -10.426], [-1.596, 5.68, -10.421], [1.613, 2.531, -10.443], [1.585, 7.651, -10.435], [1.576, 5.695, -10.4], [-4.713, 5.11, -8.631], [4.712, 5.102, -8.621], [-1.586, 5.104, -8.62], [-1.579, 3.207, -8.645], [-1.57, 8.305, -8.636], [1.576, 5.103, -8.605], [1.574, 3.207, -8.627], [1.578, 8.312, -8.629], [-0.001, 0.582, -7.721], [-0.005, 5.677, -7.712], [-3.15, 5.681, -7.707], [3.147, 5.68, -7.703], [-0.004, 2.544, -7.729], [-0.002, 7.641, -7.725], [-3.142, 7.642, -7.718], [3.15, 7.641, -7.718], [-0.002, 5.105, -5.9], [-0.001, 3.209, -5.907], [-3.147, 5.106, -5.899], [-3.145, 3.211, -5.903], [3.146, 5.105, -5.895], [3.146, 3.211, -5.901], [0.0, 0.009, -5.905], [0.001, 8.308, -5.906], [-1.573, 2.55, -4.994], [4.718, 5.681, -4.994], [1.573, 7.647, -4.994], [1.573, 5.681, -4.994], [1.573, 2.55, -4.994], [-4.718, 5.681, -4.994], [-1.573, 7.647, -4.994], [-1.573, 5.681, -4.994], [1.573, 5.109, -3.178], [1.573, 3.217, -3.178], [-1.573, 5.109, -3.178], [-1.573, 3.217, -3.178], [4.718, 5.109, -3.178], [-1.573, 8.314, -3.178], [-4.718, 5.109, -3.178], [1.573, 8.314, -3.178], [0.0, 2.55, -2.27], [0.0, 0.584, -2.27], [-3.145, 2.55, -2.27], [3.145, 5.681, -2.27], [3.145, 2.55, -2.27], [-3.145, 5.681, -2.27], [0.0, 7.647, -2.27], [0.0, 5.681, -2.27], [3.145, 5.109, -0.454], [3.145, 3.217, -0.454], [0.0, 5.109, -0.454], [0.0, 3.217, -0.454], [0.0, 0.012, -0.454], [0.0, 8.314, -0.454], [-3.145, 5.109, -0.454], [-3.145, 3.217, -0.454], [1.573, 2.55, 0.454], [-4.718, 5.681, 0.454], [-1.573, 2.55, 0.454], [4.718, 5.681, 0.454], [-1.573, 7.647, 0.454], [-1.573, 5.681, 0.454], [1.573, 7.647, 0.454], [1.573, 5.681, 0.454], [4.718, 5.109, 2.27], [-1.573, 8.314, 2.27], [1.573, 5.109, 2.27], [1.573, 3.217, 2.27], [-4.718, 5.109, 2.27], [1.573, 8.314, 2.27], [-1.573, 5.109, 2.27], [-1.573, 3.217, 2.27], [3.145, 2.55, 3.178], [-3.145, 5.681, 3.178], [0.0, 2.55, 3.178], [0.0, 0.584, 3.178], [0.0, 7.647, 3.178], [0.0, 5.681, 3.178], [-3.145, 2.55, 3.178], [3.145, 5.681, 3.178], [0.0, 0.012, 4.994], [0.0, 8.314, 4.994], [3.145, 5.109, 4.994], [3.145, 3.217, 4.994], [-3.145, 5.109, 4.994], [-3.145, 3.217, 4.994], [0.0, 5.109, 4.994], [0.0, 3.217, 4.994], [-1.571, 7.651, 5.906], [-1.576, 5.687, 5.91], [1.571, 2.553, 5.906], [-4.714, 5.688, 5.898], [1.572, 7.65, 5.904], [1.569, 5.688, 5.893], [-1.573, 2.554, 5.907], [4.722, 5.689, 5.9], [1.566, 5.116, 7.71], [-4.706, 5.115, 7.715], [4.727, 5.12, 7.721], [-1.578, 5.115, 7.736], [-1.576, 3.219, 7.721], [-1.565, 8.319, 7.721], [1.568, 3.22, 7.72], [1.568, 8.319, 7.722], [3.134, 5.706, 8.586], [0.032, 0.592, 8.619], [0.002, 5.703, 8.626], [-3.146, 7.648, 8.626], [0.002, 7.655, 8.636], [3.141, 7.659, 8.628], [-3.156, 5.682, 8.66], [-0.003, 2.562, 8.65], [3.17, 5.1, 10.385], [3.183, 3.249, 10.403], [0.037, 10.222, 10.437], [-0.031, 5.112, 10.446], [-0.066, 3.263, 10.436], [-3.188, 3.231, 10.462], [0.031, 8.321, 10.497], [-3.154, 5.128, 10.511], [4.733, 5.737, 11.152], [-1.598, 7.69, 11.299], [1.587, 5.614, 11.316], [-1.588, 2.572, 11.314], [-1.571, 5.759, 11.328], [1.581, 7.585, 11.381], [1.566, 2.624, 11.395], [-4.723, 5.666, 11.489], [5.008, 5.45, 13.065], [1.644, 5.055, 13.264], [-1.67, 5.676, 13.338], [-4.743, 5.337, 13.418], [-1.696, 2.954, 13.816], [1.743, 7.684, 13.848], [3.785, 3.317, 13.876], [-0.115, 8.898, 14.962], [3.367, 6.209, 15.1], [-0.11, 4.369, 15.156], [-3.603, 6.836, 15.374], [-0.14, 1.425, 15.589], [-3.383, 4.076, 15.715], [0.926, 6.607, 16.522], [4.033, 3.863, 16.75], [-1.771, 5.857, 16.909], [1.247, 3.306, 16.981], [0.541, 9.438, 17.52], [3.62, 6.663, 17.606], [-3.36, 3.942, 18.366], [-0.261, 1.497, 18.374], [-0.834, 7.471, 18.754], [2.267, 4.839, 18.832], [-0.648, 4.237, 18.887], [-3.751, 6.718, 18.831], [3.618, 6.778, 20.354], [0.452, 9.395, 20.326], [0.692, 6.158, 20.374], [3.811, 3.598, 20.404], [-3.094, 4.491, 20.879], [0.023, 1.958, 20.85], [-0.7, 4.279, 21.696], [-3.912, 6.86, 21.667], [1.762, 7.684, 22.195], [4.872, 5.115, 22.266], [2.015, 4.551, 22.433], [-1.182, 7.043, 22.221], [0.065, 2.014, 23.51], [-3.14, 4.534, 23.571], [3.242, 6.5, 23.906], [0.25, 8.952, 23.809]]}}, {"contact_face": "(10-11)", "contact_strains_percent": [1.3, -6.1], "area_angstrom2": 64.1, "formula": "Al36Ga74Mg18N77", "electron_barrier_eV": 2.35, "hole_barrier_eV": 1.83, "interface_energy_J_per_m2": 1.03, "rough_electron_barrier_at_the_opposite_face_eV": 2.26, "k_mesh": [4, 4, 1], "largest_force_eV_per_angstrom": 0.102, "relaxation_settled": true, "thickest_mixed_layer_angstrom": 2.4, "contact_atoms": 53, "contact_atoms_over_3.6_angstrom_from_the_semiconductors": 31, "structure_from_the_learned_potential": {"lattice_angstrom": [[6.291, 5.098, 0.0], [-6.291, 5.098, 0.0], [-3.875, -2.019, 41.241]], "species": ["Ga", "Ga", "Ga", "Mg", "Ga", "Ga", "Ga", "Mg", "Mg", "Ga", "Ga", "Mg", "Ga", "Ga", "N", "Ga", "N", "N", "N", "N", "Al", "N", "N", "N", "Al", "Al", "Al", "Ga", "N", "Ga", "N", "Ga", "N", "N", "Ga", "Al", "N", "Al", "N", "Al", "N", "Al", "N", "N", "N", "N", "N", "Ga", "Ga", "Ga", "Ga", "Al", "N", "Al", "N", "Al", "N", "Al", "N", "Ga", "N", "Ga", "N", "Ga", "N", "Ga", "N", "Al", "N", "Al", "N", "Al", "N", "Al", "N", "Ga", "N", "Ga", "N", "Ga", "N", "Ga", "N", "Al", "N", "Al", "N", "Al", "N", "Al", "N", "Ga", "N", "Ga", "N", "Ga", "N", "Ga", "N", "Al", "N", "Al", "N", "Al", "N", "Al", "N", "Ga", "N", "Ga", "N", "Ga", "N", "Ga", "N", "Al", "N", "Al", "N", "Al", "N", "Al", "N", "Ga", "N", "Ga", "N", "Ga", "N", "Ga", "N", "Al", "Al", "Al", "Al", "N", "N", "N", "N", "N", "N", "N", "N", "Ga", "Ga", "Ga", "Ga", "Al", "Al", "N", "N", "Al", "Al", "N", "N", "N", "N", "N", "Ga", "N", "Mg", "Ga", "Ga", "Ga", "Ga", "Ga", "N", "Mg", "Ga", "Ga", "Ga", "Mg", "Ga", "Ga", "Mg", "Mg", "Mg", "Ga", "Ga", "Ga", "Ga", "Ga", "Ga", "Ga", "Ga", "Mg", "Mg", "Mg", "Mg", "Ga", "Ga", "Ga", "Ga", "Ga", "Ga", "Ga", "Ga", "Mg", "Mg", "Mg", "Mg", "Ga", "Ga", "Ga", "Ga"], "cartesian_positions_angstrom": [[1.894, 5.397, -16.654], [4.83, 4.619, -16.56], [-3.551, 6.286, -16.44], [-0.777, 6.722, -16.596], [1.541, 7.756, -15.52], [-1.123, 3.222, -15.555], [1.552, 3.039, -15.329], [-4.704, 5.122, -14.208], [1.563, 5.308, -13.992], [4.716, 4.867, -14.051], [-1.615, 5.18, -14.114], [-3.01, 2.549, -13.25], [-3.061, 7.665, -13.208], [0.028, 2.456, -13.196], [3.272, 5.648, -13.108], [-0.242, 7.692, -13.204], [-0.027, 0.552, -13.136], [-3.125, 5.708, -13.092], [-0.123, 5.776, -13.074], [-0.005, 3.216, -11.423], [3.174, 5.11, -11.336], [3.139, 3.206, -11.366], [-0.0, 8.315, -11.376], [-3.139, 3.24, -11.361], [-0.026, 5.125, -11.32], [-0.001, 10.202, -11.323], [-3.14, 5.104, -11.308], [1.594, 7.646, -10.478], [1.574, 5.675, -10.453], [-1.596, 2.547, -10.453], [-4.726, 5.689, -10.431], [1.572, 2.543, -10.454], [4.731, 5.683, -10.409], [-1.575, 5.684, -10.396], [-1.573, 7.637, -10.43], [1.574, 5.112, -8.626], [1.568, 8.304, -8.647], [-4.72, 5.102, -8.616], [1.567, 3.214, -8.646], [4.722, 5.109, -8.604], [-1.565, 3.208, -8.636], [-1.573, 5.102, -8.597], [-1.574, 8.311, -8.627], [0.004, 5.68, -7.712], [3.143, 5.682, -7.716], [-3.15, 5.68, -7.71], [0.004, 0.582, -7.707], [3.143, 7.646, -7.725], [0.004, 7.644, -7.72], [0.001, 2.545, -7.718], [-3.15, 7.645, -7.72], [0.003, 5.107, -5.896], [0.001, 3.212, -5.906], [-3.146, 5.107, -5.895], [-3.146, 3.211, -5.909], [3.145, 5.108, -5.899], [3.144, 3.212, -5.908], [0.002, 0.008, -5.894], [0.0, 8.308, -5.906], [-1.573, 2.55, -4.994], [4.718, 5.681, -4.994], [1.573, 7.647, -4.994], [1.573, 5.681, -4.994], [1.573, 2.55, -4.994], [-4.718, 5.681, -4.994], [-1.573, 7.647, -4.994], [-1.573, 5.681, -4.994], [1.573, 5.109, -3.178], [1.573, 3.217, -3.178], [-1.573, 5.109, -3.178], [-1.573, 3.217, -3.178], [4.718, 5.109, -3.178], [-1.573, 8.314, -3.178], [-4.718, 5.109, -3.178], [1.573, 8.314, -3.178], [0.0, 2.55, -2.27], [0.0, 0.584, -2.27], [-3.145, 2.55, -2.27], [3.145, 5.681, -2.27], [3.145, 2.55, -2.27], [-3.145, 5.681, -2.27], [0.0, 7.647, -2.27], [0.0, 5.681, -2.27], [3.145, 5.109, -0.454], [3.145, 3.217, -0.454], [0.0, 5.109, -0.454], [0.0, 3.217, -0.454], [0.0, 0.012, -0.454], [0.0, 8.314, -0.454], [-3.145, 5.109, -0.454], [-3.145, 3.217, -0.454], [1.573, 2.55, 0.454], [-4.718, 5.681, 0.454], [-1.573, 2.55, 0.454], [4.718, 5.681, 0.454], [-1.573, 7.647, 0.454], [-1.573, 5.681, 0.454], [1.573, 7.647, 0.454], [1.573, 5.681, 0.454], [4.718, 5.109, 2.27], [-1.573, 8.314, 2.27], [1.573, 5.109, 2.27], [1.573, 3.217, 2.27], [-4.718, 5.109, 2.27], [1.573, 8.314, 2.27], [-1.573, 5.109, 2.27], [-1.573, 3.217, 2.27], [3.145, 2.55, 3.178], [-3.145, 5.681, 3.178], [0.0, 2.55, 3.178], [0.0, 0.584, 3.178], [0.0, 7.647, 3.178], [0.0, 5.681, 3.178], [-3.145, 2.55, 3.178], [3.145, 5.681, 3.178], [0.0, 0.012, 4.994], [0.0, 8.314, 4.994], [3.145, 5.109, 4.994], [3.145, 3.217, 4.994], [-3.145, 5.109, 4.994], [-3.145, 3.217, 4.994], [0.0, 5.109, 4.994], [0.0, 3.217, 4.994], [-1.571, 7.65, 5.899], [-1.575, 5.687, 5.9], [1.573, 2.552, 5.901], [-4.72, 5.684, 5.904], [1.574, 7.652, 5.902], [1.571, 5.688, 5.897], [-1.574, 2.552, 5.896], [4.719, 5.685, 5.9], [1.568, 5.111, 7.703], [4.723, 5.11, 7.709], [-1.576, 5.116, 7.712], [-4.719, 5.117, 7.716], [-1.577, 3.22, 7.711], [1.574, 3.215, 7.721], [-1.562, 8.312, 7.722], [1.578, 8.32, 7.731], [3.142, 5.707, 8.597], [0.002, 5.696, 8.613], [-3.152, 5.675, 8.63], [-0.003, 0.582, 8.634], [3.154, 7.662, 8.627], [0.011, 7.649, 8.625], [-0.007, 2.557, 8.628], [-3.141, 7.647, 8.63], [3.149, 5.1, 10.371], [-0.06, 5.096, 10.418], [-0.07, 3.243, 10.41], [3.21, 3.258, 10.414], [0.019, 10.2, 10.443], [-3.138, 5.106, 10.451], [-3.131, 3.196, 10.504], [0.049, 8.309, 10.495], [1.557, 5.687, 11.285], [-1.587, 5.715, 11.29], [4.701, 5.669, 11.303], [-1.567, 7.63, 11.28], [-4.722, 5.66, 11.323], [1.564, 2.6, 11.345], [-1.532, 2.548, 11.391], [1.605, 7.637, 11.383], [4.528, 4.894, 13.066], [1.703, 5.064, 13.102], [-4.646, 5.449, 13.206], [-1.573, 8.004, 13.248], [-1.704, 5.801, 13.322], [-0.991, 3.134, 13.823], [-3.543, 3.354, 14.032], [2.823, 2.864, 14.006], [0.018, 8.111, 14.553], [-0.279, 0.926, 14.689], [0.281, 5.043, 15.149], [3.227, 5.995, 15.187], [-4.004, 5.867, 15.976], [-0.974, 3.01, 16.58], [-1.31, 6.418, 16.49], [2.115, 3.686, 16.413], [2.496, 8.15, 16.783], [5.85, 5.364, 17.063], [0.184, 8.128, 17.747], [3.397, 5.664, 17.857], [-2.339, 4.821, 18.197], [0.983, 2.212, 18.334], [-2.481, 7.968, 18.478], [0.653, 5.367, 18.295], [5.787, 5.352, 19.739], [2.594, 7.959, 19.657], [-3.794, 5.989, 19.905], [-0.761, 3.497, 19.817], [-0.104, 7.679, 20.329], [2.991, 5.012, 20.388], [-2.439, 7.794, 21.308], [0.56, 5.356, 21.229], [-5.009, 4.53, 21.62], [-1.875, 1.833, 21.47], [1.142, 2.668, 21.816], [-2.157, 5.013, 22.114], [2.839, 5.121, 23.365], [-0.107, 7.496, 23.127], [-0.326, 0.817, 23.13], [-3.697, 2.77, 22.856], [-2.804, 7.491, 23.943], [0.029, 4.887, 23.967]]}, "structure_relaxed_in_r2scan": {"lattice_angstrom": [[6.291, 5.098, 0.0], [-6.291, 5.098, 0.0], [-3.865, -2.043, 41.176]], "species": ["Ga", "Ga", "Ga", "Mg", "Ga", "Ga", "Ga", "Mg", "Mg", "Ga", "Ga", "Mg", "Ga", "Ga", "N", "Ga", "N", "N", "N", "N", "Al", "N", "N", "N", "Al", "Al", "Al", "Ga", "N", "Ga", "N", "Ga", "N", "N", "Ga", "Al", "N", "Al", "N", "Al", "N", "Al", "N", "N", "N", "N", "N", "Ga", "Ga", "Ga", "Ga", "Al", "N", "Al", "N", "Al", "N", "Al", "N", "Ga", "N", "Ga", "N", "Ga", "N", "Ga", "N", "Al", "N", "Al", "N", "Al", "N", "Al", "N", "Ga", "N", "Ga", "N", "Ga", "N", "Ga", "N", "Al", "N", "Al", "N", "Al", "N", "Al", "N", "Ga", "N", "Ga", "N", "Ga", "N", "Ga", "N", "Al", "N", "Al", "N", "Al", "N", "Al", "N", "Ga", "N", "Ga", "N", "Ga", "N", "Ga", "N", "Al", "N", "Al", "N", "Al", "N", "Al", "N", "Ga", "N", "Ga", "N", "Ga", "N", "Ga", "N", "Al", "Al", "Al", "Al", "N", "N", "N", "N", "N", "N", "N", "N", "Ga", "Ga", "Ga", "Ga", "Al", "Al", "N", "N", "Al", "Al", "N", "N", "N", "N", "N", "Ga", "N", "Mg", "Ga", "Ga", "Ga", "Ga", "Ga", "N", "Mg", "Ga", "Ga", "Ga", "Mg", "Ga", "Ga", "Mg", "Mg", "Mg", "Ga", "Ga", "Ga", "Ga", "Ga", "Ga", "Ga", "Ga", "Mg", "Mg", "Mg", "Mg", "Ga", "Ga", "Ga", "Ga", "Ga", "Ga", "Ga", "Ga", "Mg", "Mg", "Mg", "Mg", "Ga", "Ga", "Ga", "Ga"], "cartesian_positions_angstrom": [[1.886, 5.325, -16.679], [4.89, 4.68, -16.579], [-3.678, 6.327, -16.572], [-0.77, 6.694, -16.558], [1.586, 7.763, -15.609], [-1.137, 3.256, -15.493], [1.581, 3.041, -15.306], [-4.727, 5.16, -14.225], [1.557, 5.326, -14.012], [4.735, 4.92, -14.079], [-1.582, 5.206, -14.099], [-3.014, 2.559, -13.245], [-3.06, 7.645, -13.217], [-0.004, 2.485, -13.217], [3.27, 5.648, -13.114], [-0.248, 7.697, -13.202], [-0.03, 0.574, -13.117], [-3.127, 5.684, -13.098], [-0.097, 5.783, -13.038], [-0.004, 3.216, -11.413], [3.174, 5.107, -11.346], [3.141, 3.2, -11.372], [-0.002, 8.321, -11.366], [-3.14, 3.235, -11.349], [-0.019, 5.121, -11.304], [-0.002, 10.21, -11.325], [-3.14, 5.099, -11.312], [1.592, 7.644, -10.48], [1.583, 5.676, -10.44], [-1.592, 2.543, -10.457], [-4.722, 5.69, -10.426], [1.569, 2.542, -10.463], [4.728, 5.682, -10.403], [-1.577, 5.685, -10.388], [-1.573, 7.636, -10.436], [1.577, 5.109, -8.625], [1.568, 8.302, -8.64], [-4.72, 5.101, -8.62], [1.569, 3.211, -8.643], [4.721, 5.108, -8.608], [-1.564, 3.207, -8.629], [-1.574, 5.1, -8.599], [-1.575, 8.31, -8.625], [0.005, 5.68, -7.709], [3.144, 5.682, -7.71], [-3.15, 5.68, -7.706], [0.004, 0.582, -7.706], [3.143, 7.644, -7.728], [0.003, 7.642, -7.722], [0.002, 2.543, -7.72], [-3.15, 7.642, -7.723], [0.002, 5.106, -5.899], [0.001, 3.211, -5.902], [-3.147, 5.105, -5.898], [-3.146, 3.21, -5.905], [3.144, 5.107, -5.9], [3.144, 3.211, -5.905], [0.001, 0.008, -5.898], [-0.0, 8.308, -5.903], [-1.573, 2.55, -4.994], [4.718, 5.681, -4.994], [1.573, 7.647, -4.994], [1.573, 5.681, -4.994], [1.573, 2.55, -4.994], [-4.718, 5.681, -4.994], [-1.573, 7.647, -4.994], [-1.573, 5.681, -4.994], [1.573, 5.109, -3.178], [1.573, 3.217, -3.178], [-1.573, 5.109, -3.178], [-1.573, 3.217, -3.178], [4.718, 5.109, -3.178], [-1.573, 8.314, -3.178], [-4.718, 5.109, -3.178], [1.573, 8.314, -3.178], [0.0, 2.55, -2.27], [0.0, 0.584, -2.27], [-3.145, 2.55, -2.27], [3.145, 5.681, -2.27], [3.145, 2.55, -2.27], [-3.145, 5.681, -2.27], [0.0, 7.647, -2.27], [0.0, 5.681, -2.27], [3.145, 5.109, -0.454], [3.145, 3.217, -0.454], [0.0, 5.109, -0.454], [0.0, 3.217, -0.454], [0.0, 0.012, -0.454], [0.0, 8.314, -0.454], [-3.145, 5.109, -0.454], [-3.145, 3.217, -0.454], [1.573, 2.55, 0.454], [-4.718, 5.681, 0.454], [-1.573, 2.55, 0.454], [4.718, 5.681, 0.454], [-1.573, 7.647, 0.454], [-1.573, 5.681, 0.454], [1.573, 7.647, 0.454], [1.573, 5.681, 0.454], [4.718, 5.109, 2.27], [-1.573, 8.314, 2.27], [1.573, 5.109, 2.27], [1.573, 3.217, 2.27], [-4.718, 5.109, 2.27], [1.573, 8.314, 2.27], [-1.573, 5.109, 2.27], [-1.573, 3.217, 2.27], [3.145, 2.55, 3.178], [-3.145, 5.681, 3.178], [0.0, 2.55, 3.178], [0.0, 0.584, 3.178], [0.0, 7.647, 3.178], [0.0, 5.681, 3.178], [-3.145, 2.55, 3.178], [3.145, 5.681, 3.178], [0.0, 0.012, 4.994], [0.0, 8.314, 4.994], [3.145, 5.109, 4.994], [3.145, 3.217, 4.994], [-3.145, 5.109, 4.994], [-3.145, 3.217, 4.994], [0.0, 5.109, 4.994], [0.0, 3.217, 4.994], [-1.57, 7.648, 5.906], [-1.574, 5.687, 5.897], [1.573, 2.55, 5.905], [-4.719, 5.684, 5.9], [1.574, 7.65, 5.908], [1.572, 5.688, 5.893], [-1.574, 2.55, 5.902], [4.72, 5.684, 5.897], [1.569, 5.108, 7.706], [4.725, 5.105, 7.712], [-1.576, 5.111, 7.716], [-4.716, 5.111, 7.72], [-1.575, 3.215, 7.71], [1.577, 3.212, 7.718], [-1.558, 8.307, 7.724], [1.582, 8.314, 7.732], [3.146, 5.701, 8.59], [0.003, 5.691, 8.606], [-3.151, 5.671, 8.628], [0.002, 0.578, 8.63], [3.16, 7.655, 8.64], [0.016, 7.642, 8.637], [-0.004, 2.55, 8.632], [-3.141, 7.64, 8.638], [3.156, 5.095, 10.372], [-0.057, 5.091, 10.42], [-0.061, 3.237, 10.404], [3.209, 3.252, 10.414], [0.024, 10.195, 10.45], [-3.134, 5.098, 10.464], [-3.116, 3.192, 10.5], [0.056, 8.305, 10.495], [1.562, 5.682, 11.269], [-1.582, 5.708, 11.285], [4.708, 5.655, 11.298], [-1.563, 7.624, 11.282], [-4.717, 5.654, 11.335], [1.565, 2.596, 11.355], [-1.515, 2.54, 11.412], [1.62, 7.633, 11.39], [4.563, 4.882, 13.07], [1.705, 5.115, 13.109], [-4.64, 5.454, 13.235], [-1.576, 7.988, 13.246], [-1.714, 5.798, 13.32], [-1.017, 3.117, 13.833], [-3.565, 3.331, 14.022], [2.801, 2.9, 14.016], [-0.002, 8.113, 14.605], [-0.279, 0.933, 14.683], [0.245, 5.003, 15.116], [3.245, 5.987, 15.186], [-4.019, 5.871, 15.976], [-1.003, 3.014, 16.59], [-1.293, 6.383, 16.485], [2.067, 3.696, 16.442], [2.454, 8.149, 16.765], [5.818, 5.354, 17.056], [0.162, 8.12, 17.727], [3.373, 5.648, 17.87], [-2.381, 4.827, 18.166], [0.952, 2.217, 18.312], [-2.496, 7.972, 18.44], [0.644, 5.377, 18.291], [5.758, 5.338, 19.726], [2.601, 7.962, 19.648], [-3.808, 6.01, 19.871], [-0.772, 3.535, 19.82], [-0.086, 7.72, 20.296], [2.977, 5.054, 20.438], [-2.404, 7.835, 21.242], [0.54, 5.403, 21.204], [-4.988, 4.576, 21.568], [-1.818, 1.864, 21.496], [1.17, 2.7, 21.727], [-2.159, 5.082, 22.119], [2.674, 5.186, 23.358], [-0.067, 7.464, 23.102], [-0.218, 0.822, 23.12], [-3.689, 2.815, 22.733], [-2.811, 7.51, 23.84], [-0.051, 4.884, 24.038]]}}], "notes_on_the_results": {"notes": ["in all of its cells the two crystals have mixed, so the interface isn't abrupt: the barrier there is that of the mixed layer found, and not of the contact's own crystal and face, and the interface energy includes the heat of that reaction, as far as this thin cell and short search let it go", "the search could add or remove atoms at the chemical potentials given, as if from a reservoir, and the interface energy includes what that gained; had the two crystals been their only source, with pure elements left over or the alloy's proportions shifted, the same cells would give 1.09 J/m², or less if those elements reacted in turn"]}, "run_times": ["structure search with the learned potential PET-MAD, 2 runs (205 atoms): 755 to 1,067 s each on 16 vCPUs (AMD EPYC).", "r²SCAN relaxation in our DFT code, 2 runs (205 atoms): 236 to 384 s each on 16 vCPUs (Intel Xeon).", "r²SCAN single point in our DFT code (205 atoms): 1,986 s on 16 vCPUs (Intel Xeon).", "r²SCAN single point in our DFT code (205 atoms): 663 s on 16 vCPUs (Intel Xeon)."]}